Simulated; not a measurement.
{"formula": "CaCu3Ga4", "space_group": "P4/mmm", "property": "orbital make-up of the electronic states", "method": {"name": "r²SCAN, with Löwdin's projections of the states", "program": "our DFT code", "known_error": "In our tests on 61 crystals, our DFT code and VASP agreed within 0.05 eV on a centre and 1 point on a share nine times in ten, but another choice of orbitals often changes a share by 10 to 60% of itself, and typically moves a centre by 0.1 eV, or by 0.3 for an early metal's d and 0.7 for a metal's p."}, "notes": ["Our DFT code projects the states on free atoms' orbitals, made orthogonal by Löwdin's method, and our own script averages over energy, so counts and shares are approximate.", "A shell's centre is the mean energy of the middle 80% of its filled states, over all its element's atoms, and its marks are the means around their 10% and 90% points. Its count includes its share of the bonds, so a formally empty shell has one too.", "Energies are from the Fermi level, and states are counted down to −12 eV, or −17 for Ga 4s and Ga 4p. A shell may have gaps between its marks, so its centre is a mean and needn't be a level. Weight in a distant band can pull a mark far out, and the centre too.", "Densities of states are of both spins, and are converged to about 5%, except beside narrow peaks and in dips. Those at the Fermi level are averaged over about 0.1 eV, so beside a steep edge they take in its tail.", "The rest of the states lies in shells that aren't named, such as most elements' outer s, or in no orbital, as between the atoms. Most metals' empty p shells aren't projected on, so their neighbours' counts and shares take in part of that weight.", "The empty d shell of Ca is projected on for the shares, and not for the counts.", "The d shell of Ca is wide enough to take in part of the neighbours' states, so its weight at the Fermi level can be too high."], "values": {"filled_shells": {"Cu 3d": {"electrons_per_atom": 9.7, "centre_eV": -3.5, "lower_mark_eV": -4.4, "upper_mark_eV": -2.5}, "Ga 4s": {"electrons_per_atom": 1.2, "centre_eV": -6.28, "lower_mark_eV": -9.6, "upper_mark_eV": -1.4}, "Ga 4p": {"electrons_per_atom": 2.3, "centre_eV": -3.49, "lower_mark_eV": -8.1, "upper_mark_eV": -0.6}}, "states_at_the_fermi_level_per_eV_per_atom": 0.36, "mean_states_per_eV_per_atom_in_ranges_from_the_fermi_level": {"−1.5 to 0 eV": 0.4, "−0.3 to 0 eV": 0.36, "0 to 0.3 eV": 0.36, "0 to 1.5 eV": 0.3}, "shares_at_the_fermi_level_percent": {"Ga 4p": 52, "Ca 3d": 13, "Cu 3d": 10, "Ga 4s": 9, "the rest": 16}, "states_at_the_fermi_level_per_eV_per_atom_of_its_element": {"Ca 3d": 0.38, "Cu 3d": 0.097, "Ga 4s": 0.061, "Ga 4p": 0.37}}, "structure": {"cell": {"a": 4.078, "c": 8.095}, "sites": [["Ca", "1a", 0, 0, 0], ["Cu", "1b", 0, 0, 0.5], ["Cu", "2h", 0.5, 0.5, 0.1494], ["Ga", "4i", 0, 0.5, 0.3239]], "relaxed_in": "r²SCAN", "starting_structure": "a calculated one from the Alexandria database"}, "ground_state": {"method": "r²SCAN", "program": "our DFT code", "energy_above_hull_meV_per_atom": 75, "magnetic_order": "none"}, "notes_on_the_results": {"notes": ["Within 1.5 eV of the Fermi level the density of states, per eV and atom and averaged over about 0.1 eV, is highest (0.45) at −1.25 eV. Within 1.5 eV of the Fermi level it is lowest (0.22) at +1.30 eV."]}, "run_times": {"this_property": ["Our DFT code, r²SCAN single point with density of states, 2 runs (8 atoms, 405 k-points, 2,048-point k-mesh for the density of states): 13 to 15 s each on 16 vCPUs (AMD EPYC).", "Of these, the runs added for the analysis of the shells (methods run: r²SCAN) used 4.0 vCPU-minutes.", "Of these, the runs added for the analysis of the Fermi level (methods run: r²SCAN) used 3.5 vCPU-minutes.", "A calculation may also rest on runs that weren't added for it."]}}